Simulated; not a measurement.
{"formula": "Ag2HgSF2", "space_group": "Cmcm", "property": "spin–orbit splittings at the band edges", "method": {"name": "r²SCAN with spin–orbit coupling", "program": "dft", "known_error": "In our tests on 11 semiconductors with no atom heavier than tellurium, r²SCAN's split-off energies were typically 5% under the measured ones (in Carrier and Wei, arXiv:cond-mat/0403409), while its gaps are usually too narrow, and its spin splittings have had only one test against measurement (Sakano et al., arXiv:1205.3005)."}, "notes": ["The bands, and so the gap, were made self-consistent with spin–orbit coupling, with no atom moved.", "The crystal has an inversion, which with time reversal keeps every level twofold, so no band's spins are split.", "Coordinates of k are in the reciprocal axes of the conventional cell.", "The remaining notes are on the crystal's structure and ground state.", "r²SCAN puts Cu's and Ag's filled d levels too high, so such a compound's gap is typically 1 to 2 eV too narrow, and can close."], "values": {"r²SCAN_gap_without_the_coupling_eV": 1.28, "r²SCAN_gap_with_the_coupling_eV": 1.25, "valence_top_at": "zone-boundary point k = (1, 0, 0)", "conduction_bottom_at": "Γ", "valence_spin_splitting_meV": 0, "valence_spin_splitting_coefficient_α_eV_Å": 0, "conduction_spin_splitting_meV": 0, "conduction_spin_splitting_coefficient_α_eV_Å": 0}, "structure": {"cell": {"a": 12.905, "b": 5.651, "c": 6.261}, "sites": [["Ag", "8g", 0.182, 0.4123, 0.25], ["Hg", "4a", 0, 0, 0], ["S", "4c", 0, 0.3199, 0.25], ["F", "8g", 0.1551, 0.8454, 0.25]], "relaxed_in": "r²SCAN", "starting_structure": "a calculated one, made by putting other elements into a structure from the Materials Project or the Crystallography Open Database and relaxing it with the learned potential PET-OMat"}, "ground_state": {"method": "r²SCAN", "program": "dft", "energy_above_hull_meV_per_atom": 38, "magnetic_order": "none"}, "notes_on_the_results": {"notes": ["Without the coupling, neither edge is a threefold level that lies clear of the other bands, so no split-off energy is given."]}, "run_times": {"this_property": ["r²SCAN+SOC single point with band energies (12 atoms, 48 k-points, with a search for the band edges over many further k-points): 16 s on 16 vCPUs (Intel Xeon)."]}}